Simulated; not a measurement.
{"formula": "Na6InBr8", "space_group": "Fm-3m", "property": "effective masses", "method": {"name": "r²SCAN+rVV10 without spin–orbit coupling or phonons, as the bare bands' conductivity masses, averaged over each edge's carriers at 300 K", "program": "The DFT code and BoltzTraP2 26.3.1", "known_error": "We have no test on magnets, whose masses depend strongly on the functional."}, "notes": ["The distance to the next band is the least at one k-point, among the states within 0.1 eV of the edge.", "The masses are averaged over magnetic domains.", "Spin–orbit coupling on its heavy atoms can change the masses markedly.", "The moments are held in their order, which a real crystal may have lost at 300 K. Another order, even of nearly the same energy, can halve or double a heavy mass.", "The remaining notes are on the crystal's structure and ground state.", "r²SCAN+rVV10 can choose the wrong magnetic order, or give one to a crystal that really has none."], "caution": "Some of these results are doubtful; see the notes after them.", "values": {"electron_mass_mₑ": 1.0, "electron_density_of_states_mass_mₑ": 0.92, "effective_density_of_conduction_states_at_300_K_per_cm3": 2.2e+19, "distance_to_the_next_conduction_band_of_its_spin_eV": 2.6, "hole_mass_mₑ": 2.1, "hole_density_of_states_mass_mₑ": 2.7, "effective_density_of_valence_states_at_300_K_per_cm3": 1.1e+20, "distance_to_the_next_valence_band_of_its_spin_eV": 2.77}, "structure": {"cell": {"a": 11.794}, "sites": [["Na", "24d", 0, 0.25, 0.25], ["In", "4a", 0, 0, 0], ["Br", "8c", 0.25, 0.25, 0.25], ["Br", "24e", 0.2471, 0, 0]], "relaxed_in": "r²SCAN+rVV10", "starting_structure": "a calculated one from the Alexandria database"}, "ground_state": {"method": "r²SCAN+rVV10", "program": "dft", "energy_above_hull_meV_per_atom": 40, "magnetic_order": "antiferromagnetic"}, "notes_on_the_results": {"notes": ["The gap of these bands, 0.15 eV, is well under HSE06's, 0.62, so their edges may be other states than the real ones, or have other shapes.", "The magnetic cell is twice as large as the crystal's primitive cell. That folds the bands, so the next band can be the same one, brought from another wavevector.", "The remaining notes are on the crystal's structure and ground state.", "In r²SCAN+rVV10, a gap as narrow as this crystal's is often half the real one, or less."]}, "run_times": {"this_property": ["r²SCAN+rVV10 single point with band energies, 6 runs (30 atoms, 64 k-points, spin-polarised): from 19 s (bands at 10 k-points) to 5.2 min (bands at 320 k-points) on 16 vCPUs (Intel Xeon), summing to 14 min.", "BoltzTraP2, band interpolation and Boltzmann transport (30 atoms, 4 bands, 242 irreducible k-points): 5 s on 4 vCPUs (AMD EPYC).", "Together these used 3.7 vCPU-hours."]}}